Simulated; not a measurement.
{"formula": "TlCeTe2", "space_group": "R-3m", "property": "electric field gradients and quadrupole couplings", "method": {"name": "r²SCAN+rVV10", "program": "dft", "known_error": "In our tests on 74 crystals, none a known magnet or with a U, 83 quadrupole couplings lay typically 10% from the measured ones, but small ones can be far off, and in four salts with nearly degenerate d orbitals Fe's Mössbauer splittings were mostly 1.6 to 3 times too large."}, "notes": ["The gradients are for atoms at rest. Vzz is the tensor's principal value of largest size.", "Spin–orbit coupling is left out, which can move the gradients at and beside Tl, Ce and Te. In our tests it moved some heavy elements' by next to nothing, and Bi's in Bi₂Se₃ by over half.", "We haven't compared a gradient at Tl with measurement, so the known error doesn't cover it.", "The gradients are those of the magnetic state, whose order, uneven filling of the orbitals or slight distortion can give a site a gradient or an asymmetry that the structure's symmetry forbids. Where it makes a site's atoms differ, the largest is given.", "The remaining notes are on the crystal's structure and ground state.", "r²SCAN leaves the 4f electron of trivalent Ce at the Fermi level, which can make an insulator a metal. A partly filled 4f shell has several states in r²SCAN, and a calculation can end in one that is up to 0.1 eV per atom above the lowest.", "r²SCAN+rVV10 can choose the wrong magnetic order, or give one to a crystal that really has none."], "caution": "The crystal's structure or ground state is in some doubt; see the notes after the results.", "values": {"sites": {"Tl": {"Vzz_1e21_V_per_m2": -2.33, "asymmetry": 0.0}, "Ce": {"Vzz_1e21_V_per_m2": null}, "Te": {"Vzz_1e21_V_per_m2": 3.56, "asymmetry": 0.01, "Vzz_axis": "along c"}}}, "structure": {"cell": {"a": 4.591, "c": 24.121}, "sites": [["Tl", "3a", 0, 0, 0], ["Ce", "3b", 0, 0, 0.5], ["Te", "6c", 0, 0, 0.2411]], "relaxed_in": "r²SCAN+rVV10", "starting_structure": "a calculated one from the Open Quantum Materials Database"}, "ground_state": {"method": "r²SCAN+rVV10", "program": "dft", "energy_above_hull_meV_per_atom": 0, "magnetic_order": "antiferromagnetic"}, "notes_on_the_results": {"notes": ["In 10²¹ V/m², Vzz comes out as +0.73 (asymmetry 0.12) at Ce. That isn't given as a value, since the f shell may be partly filled, and this calculation can't be relied on for which of its orbitals are filled.", "By Löwdin's projections, Te's p orbital along the axis of Vzz holds 1.49 electrons, and the two across it 1.52 each on average. These counts move charge from anions to cations, so they compare only between sites with like neighbours, and to about 0.03 electron. In our tests an imbalance of under 0.2 electron followed the gradient poorly.", "The remaining notes are on the crystal's structure and ground state.", "Beside the open 4f shell of trivalent Ce, the gap in r²SCAN+rVV10 usually opens at the 4f levels, and one of this size was typically a third of HSE06's in our tests."]}, "run_times": {"this_property": ["r²SCAN+rVV10 single point with electric field gradients (8 atoms, 968 k-points, spin-polarised): 6.3 min on 16 vCPUs (Intel Xeon).", "r²SCAN+rVV10 single point (8 atoms, 968 k-points, spin-polarised): 4.9 min on 16 vCPUs (Intel Xeon).", "Together these used 3.0 vCPU-hours."]}}